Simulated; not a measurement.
{"formula": "CaLaNi2In4", "space_group": "Amm2", "property": "plasma frequency and Fermi velocity", "method": {"name": "r²SCAN", "program": "The DFT code and BoltzTraP2 26.3.1", "known_error": "In our tests on 28 metals, its plasma frequencies missed the measured ones by 13% in the median and were mostly too high, most of all in the magnets Fe and FeSn, at 1.7 and 2.6 times the measured."}, "notes": ["BoltzTraP2 interpolated the bands from 1400 irreducible k-points. The sums over the Fermi surface are at 300 K, without spin–orbit coupling. The plasma frequency is Drude's, unscreened. All electrons are taken to have one mean free path λ, which isn't calculated. Correlations that make electrons heavier are left out."], "values": {"plasma_frequency_eV": 3.43, "rms_fermi_velocity_1e5_m_per_s": 4.4, "resistivity_times_mean_free_path_1e-16_ohm_m2": 20.0, "lowest_plasma_frequency_eV": 3.38, "highest_plasma_frequency_eV": 3.52, "resistivity_times_mean_free_path_along_best_axis_1e-16_ohm_m2": 19.8, "resistivity_times_mean_free_path_along_worst_axis_1e-16_ohm_m2": 20.1}, "structure": {"cell": {"a": 7.556, "b": 4.39, "c": 10.594}, "sites": [["Ca", "2a", 0, 0, 0], ["La", "2b", 0.5, 0, 0.1203], ["Ni", "2a", 0, 0, 0.2761], ["Ni", "2b", 0.5, 0, 0.8451], ["In", "4c", 0.1939, 0, 0.7135], ["In", "4c", 0.2965, 0, 0.4091]], "relaxed_in": "r²SCAN", "starting_structure": "a calculated one from the Open Quantum Materials Database"}, "ground_state": {"method": "r²SCAN", "program": "dft", "energy_above_hull_meV_per_atom": 19, "magnetic_order": "none"}, "notes_on_the_results": {"notes": ["The plasma frequency is 3.52 eV along b, 3.39 along c and 3.38 along a, with a root mean square of 3.43. On their own k-mesh, these sums have 0.51 states per eV and atom at the Fermi level.", "The resistivity times λ is 19.8 × 10⁻¹⁶ Ω m² along a, 20.0 along c and 20.1 along b, with a harmonic mean of 20.0."]}, "run_times": {"this_property": ["r²SCAN single point with band energies (8 atoms, 240 k-points, bands at 90 k-points): 43 s on 4 vCPUs (AMD EPYC).", "r²SCAN single point with band energies, 6 runs (8 atoms, 240 k-points): from 20 s (bands at 505 k-points) to 49 s (bands at 1,400 k-points) on 16 vCPUs (AMD EPYC), summing to 2.7 min.", "BoltzTraP2, band interpolation and Boltzmann transport, 4 runs (8 atoms, 6 bands): from 4 s (90 irreducible k-points) to 16 s (1,400 irreducible k-points) on 4 vCPUs (AMD EPYC), summing to 32 s.", "Together these used 48 vCPU-minutes."]}}